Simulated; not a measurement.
{"property": "core-level binding energies and their shifts (XPS)", "surface": "bare Pt(111)", "species": "SiMe2(NMe2)2 (bis(dimethylamino)dimethylsilane), adsorbed whole. 2 of its N are each bonded to 1 Pt of the surface.", "structure_from": "r²SCAN+rVV10 in our DFT code relaxed it, after a search with a learned potential. It's the lowest structure found in which the adsorbate stays whole, and its reactions, which may lead lower, weren't searched for. In that functional it lies at -2.08 eV from the clean slab and the free adsorbate.", "series": ["Core levels after adsorption of SiMe2(NMe2)2 on the close-packed faces of bare metals, changing the metal"], "slab": "The slab was cut from the bulk crystal, with 4 atomic layers. The lowest 2 are held at the bulk's places. Here its cell has 64 Pt, Si, 6 C, 18 H and 2 N in all, on 1.07 nm², which makes 0.94 of the added species per nm².", "definition": "A binding energy is the energy that takes one electron out of that atom's core shell, with the other electrons relaxed and the nuclei held, as in the main line of an X-ray photoelectron spectrum (XPS). It counts from the Fermi level. For a shift from a gas, the clean face's work function is added. A shift is this line less the other, so that a positive one is a higher binding energy. Its initial-state part is the change in the depth of the shell's Kohn–Sham level without a hole, and its final-state part is the rest, which is negative where the hole is better screened. Satellites, multiplets and vibrations are left out.", "method": "Plane-wave PAW DFT in VASP 6.6.1, in r²SCAN, RPBE and PBEsol, all on that one structure, with a cutoff of 450 eV, real-space projectors, Gaussian smearing of 0.15 eV, a Γ-centred 3×3 mesh, and the Coulomb kernel cut off across the vacuum. The PAW files are Pt, Si_GW, C, H and N_GW. Each energy is the difference of two self-consistent total energies, with and without the hole (ΔSCF). The hole is spherical and has no spin, and the rest of the core is frozen. The runs have no spin. The electron goes to the Fermi level. Our own classical correction, for a charge and its mirror image with the calculated dipole, takes out the repulsion of the hole's periodic images. Charges are Bader's, from critic2, and count the hole's own. They're only a rough guide to a shift, since a hole makes its atom's basin swell, and the border between two atoms of one element moves easily. So a species' gain of Bader electrons overstates what the hole draws from the slab, most of all where its atom is bonded to the surface. A bond here is a distance within about 0.4 Å of the sum of two covalent radii.", "scale": "The calculation gives only differences, so each functional is made to match one measured line of each element, which no shift depends on: Si 2p3/2 at 107.1 eV in SiH4 gas (our estimate from the 107.3 eV that Ozaki et al., 2016 give for Si 2p, which we take for the doublet's centre); N 1s at 405.52 eV in NH3 gas (as given by Jana and Herbert, 2023); C 1s at 290.84 eV in CH4 gas (as given by Wang and Chong, 2025); Pt 4f7/2 at 71.07 eV from the Fermi level in platinum (as given by NIST Technical Note 1289).", "known_errors": "Our lab check was on faces of metals, clean and with atoms or small molecules. r²SCAN missed 19 measured shifts of the substrate's own top atoms by 0.07 eV on average, or 20% of their mean size (RPBE by 0.06 eV and PBEsol by 0.06 eV), and by 0.1 at most, and had the right sign in 15 of the 15 of 0.2 eV or more. It missed 34 binding energies by 0.20 eV on average, or 0.05% (RPBE by 0.26 eV and PBEsol by 0.27 eV), and by 0.7 at most. In a change of those from one species or surface to another it missed by 0.29 eV, or 23% of the changes' mean size. That met our own marks. It had no case like this one, with such a species on this sort of substrate, so these values' errors may be larger. On the molecules by which we chose the PAW files, r²SCAN's shifts differed on average from those of all-electron PySCF, whose whole core relaxes, by 0.18 eV for Si (7%; 6 molecules; 0.11 eV in the final-state part alone), 0.04 eV for N (1%; 8 molecules; 0.02 eV in the final-state part alone), 0.05 eV for C (1%; 10 molecules; 0.03 eV in the final-state part alone) and 0.03 eV for Pt (2%; 3 molecules; 0.05 eV in the final-state part alone). In tests on Al, Cu or Ru, a line moved by 0.02 eV on average and 0.07 at most with the holes twice as far apart, at the same coverage (6 holes, in PBEsol); by 0.01 eV on average and 0.02 at most with a finer k-mesh (6 holes, in PBEsol); by 0.04 eV on average and 0.14 at most with a cutoff of 600 eV and exact projectors (6 holes, in r²SCAN). At the top of a tall species the holes' distance moved one by 0.11 eV. No thicker slab of a metal was tested. No shift of a surface species from a free molecule was checked against measurements, and such a one also has the error of the face's vacuum level. The lines are for this coverage, and include the field of the species in the other cells. In three PBEsol tests outside metals, a quarter of the coverage moved a line by 0.14 to 0.37 eV, or 14 to 27% of the species' change to the vacuum level. A line also depends on its structure: bonds 0.02 Å shorter moved one molecule's Hf 4f by 0.22 eV.", "substrate": {"about": "Its own lines are of a hole in a supercell of 64 atoms of the bulk crystal, at the slab's calculated lattice. The scales' crystals have lattices of their own, so even a pure metal's line can differ a little from the one that sets its scale.", "binding_energy_eV": {"Pt 4f7/2": {"r²SCAN": 71.06, "RPBE": 71.06, "PBEsol": 71.06}}, "clean_face's_work_function_eV": {"r²SCAN": 5.79, "RPBE": 5.53, "PBEsol": 5.84}, "work_function_with_the_species_in_r²SCAN_eV": 3.54}, "lines": [{"line": "Si 2p3/2", "atom": "Si1", "which_is": "Si in SiMe2(NMe2)2, bonded to 2 N and 2 C", "atoms_like_it_with_itself": 1, "bond_lengths_ang": {"N": [1.81, 1.81], "C": [1.85, 1.87]}, "height_over_the_clean_face's_outermost_heavy_atom_ang": 3.2, "binding_energy_eV": {"r²SCAN": 101.6, "RPBE": 101.57, "PBEsol": 101.49}, "shifts": [{"from": "free SiMe2(NMe2)2's Si bonded to 2 N and 2 C", "eV": {"r²SCAN": 1.44, "RPBE": 1.25, "PBEsol": 1.42}, "initial-state_part_in_r²SCAN_eV": 3.37, "final-state_part_in_r²SCAN_eV": -1.93}], "in_r²SCAN": {"bader_charge_without_and_with_the_hole_e": [2.89, 2.25], "species'_gain_of_bader_electrons_with_the_hole": 0.52, "correction_for_the_hole's_images_already_included_eV": -0.07}}, {"line": "N 1s", "atom": "N2", "which_is": "N in SiMe2(NMe2)2, bonded to 2 C and Si, and to Pt of the surface", "atoms_like_it_with_itself": 2, "bond_lengths_ang": {"C": [1.49, 1.49], "Si": [1.81], "surface Pt": [2.24]}, "height_over_the_clean_face's_outermost_heavy_atom_ang": 2.4, "binding_energy_eV": {"r²SCAN": 399.34, "RPBE": 399.37, "PBEsol": 399.46}, "shifts": [{"from": "free SiMe2(NMe2)2's N bonded to 2 C and Si", "eV": {"r²SCAN": 1.47, "RPBE": 1.3, "PBEsol": 1.48}, "initial-state_part_in_r²SCAN_eV": 4.24, "final-state_part_in_r²SCAN_eV": -2.77}], "in_r²SCAN": {"bader_charge_without_and_with_the_hole_e": [-1.37, -1.27], "species'_gain_of_bader_electrons_with_the_hole": 0.52, "correction_for_the_hole's_images_already_included_eV": -0.04}}, {"line": "C 1s", "atom": "C3", "which_is": "C in SiMe2(NMe2)2, bonded to 3 H and N", "atoms_like_it_with_itself": 4, "bond_lengths_ang": {"H": [1.09, 1.1, 1.1], "N": [1.49]}, "height_over_the_clean_face's_outermost_heavy_atom_ang": 2.9, "binding_energy_eV": {"r²SCAN": 285.39, "RPBE": 285.37, "PBEsol": 285.29}, "shifts": [{"from": "free SiMe2(NMe2)2's C bonded to 3 H and N", "eV": {"r²SCAN": 0.14, "RPBE": -0.06, "PBEsol": 0.11}, "initial-state_part_in_r²SCAN_eV": 2.44, "final-state_part_in_r²SCAN_eV": -2.3}], "in_r²SCAN": {"bader_charge_without_and_with_the_hole_e": [0.25, -0.81], "species'_gain_of_bader_electrons_with_the_hole": 0.46, "correction_for_the_hole's_images_already_included_eV": -0.04}}, {"line": "C 1s", "atom": "C4", "which_is": "C in SiMe2(NMe2)2, bonded to 3 H and Si", "atoms_like_it_with_itself": 2, "bond_lengths_ang": {"H": [1.09, 1.09, 1.1], "Si": [1.85]}, "height_over_the_clean_face's_outermost_heavy_atom_ang": 3.3, "binding_energy_eV": {"r²SCAN": 284.19, "RPBE": 284.23, "PBEsol": 284.17}, "shifts": [{"from": "free SiMe2(NMe2)2's C bonded to 3 H and Si", "eV": {"r²SCAN": 0.4, "RPBE": 0.21, "PBEsol": 0.37}, "initial-state_part_in_r²SCAN_eV": 2.41, "final-state_part_in_r²SCAN_eV": -2.01}], "in_r²SCAN": {"bader_charge_without_and_with_the_hole_e": [-0.82, -1.46], "species'_gain_of_bader_electrons_with_the_hole": 0.44, "range_of_the_like_atoms'_initial-state_shifts_from_this_one_eV": [0.0, 0.3], "correction_for_the_hole's_images_already_included_eV": -0.08}}, {"line": "Pt 4f7/2", "atom": "Pt5", "which_is": "surface Pt bonded to 9 Pt, and to N of the species", "atoms_like_it_with_itself": 2, "bond_lengths_ang": {"Pt": "2.80 to 2.90", "species N": [2.24]}, "height_over_the_clean_face's_outermost_heavy_atom_ang": 0.2, "binding_energy_eV": {"r²SCAN": 71.12, "RPBE": 71.06, "PBEsol": 71.08}, "shifts": [{"from": "the substrate's own line", "eV": {"r²SCAN": 0.06, "RPBE": 0.0, "PBEsol": 0.02}, "initial-state_part_in_r²SCAN_eV": 0.05, "final-state_part_in_r²SCAN_eV": 0.01}], "in_r²SCAN": {"bader_charge_without_and_with_the_hole_e": [0.08, 0.11], "correction_for_the_hole's_images_already_included_eV": 0.0}}], "agreement_of_the_functionals": {"shifts_whose_sign_they_agree_on": 3, "shifts_whose_sign_they_disagree_on": 0, "other_shifts_within_0.1_eV_of_zero_in_one_or_more": 2, "their_mean_span": "0.16 eV, or 23% of the shifts' mean size"}, "clean_face's_top_atoms'_binding_energies_in_r²SCAN_eV": ["Pt bonded to 9 Pt, 0.0 Å deep: 70.72", "Pt bonded to 12 Pt, 2.3 Å deep: 71.01"], "structure": {"about": "In Å, with z along the outward normal. The atoms with lines are numbered, and the rest of the species and the slab's nearest atoms follow.", "cell_ang": [[11.102, 0.0, 0.0], [-5.551, 9.615, 0.0], [0.0, 0.0, 23.0]], "atoms": ["Si1 0.00 0.00 0.00", "N2 -0.18 1.64 -0.76", "C3 2.66 -0.59 -0.30", "C4 -1.61 -0.91 0.08", "Pt5 -0.18 1.50 -2.99", "C 0.51 0.29 1.78", "H -0.26 0.86 2.30", "H 0.60 -0.67 2.30", "H 1.46 0.82 1.90", "H -1.47 -1.83 0.64", "H -2.05 -1.18 -0.89", "H -2.34 -0.30 0.62", "N 1.31 -1.00 -0.75", "C 1.12 -2.41 -0.30", "H 3.40 -1.23 -0.79", "H 2.88 0.44 -0.59", "H 2.75 -0.71 0.79", "H 1.94 -3.01 -0.70", "H 0.19 -2.82 -0.69", "H 1.14 -2.46 0.80", "C -1.48 2.21 -0.30", "C 0.87 2.58 -0.31", "H -2.31 1.63 -0.68", "H -1.57 3.23 -0.70", "H -1.51 2.25 0.80", "H 1.86 2.23 -0.60", "H 0.82 2.72 0.78", "H 0.71 3.55 -0.80", "Pt 1.21 -0.92 -2.99", "Pt -1.60 -0.93 -3.18", "Pt 1.22 3.93 -3.20", "Pt -7.08 -0.92 -3.20", "Pt 5.35 6.27 -3.19", "Pt -1.58 3.92 -3.19", "Pt -2.99 1.49 -3.19", "Pt -2.94 6.28 -3.19", "Pt 2.64 1.51 -3.18", "Pt -0.15 -0.10 -5.35", "Pt -1.54 2.27 -5.42", "Pt 1.19 2.28 -5.41", "Pt -4.35 -0.92 -3.17", "Pt 2.59 6.30 -3.17"]}, "run_times": ["the ground state of a slab in VASP, in PBEsol and then RPBE and then r²SCAN (91 atoms): 2,305 s on 16 vCPUs (Intel Xeon).", "a core hole of a slab in VASP, in PBEsol and then RPBE and then r²SCAN, 5 runs (91 atoms): 1,826 to 3,282 s each on 16 vCPUs (AMD EPYC, Intel Xeon)."]}